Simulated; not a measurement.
{"material": "amorphous La₄₆Hf₃₈Si₁₆ oxynitride with 6% N", "nominal_atomic_percent": {"Hf": 13.98, "La": 16.92, "N": 3.79, "O": 59.42, "Si": 5.89}, "how_its_cells_were_made": "The learned potential PET-MAD-S 1.6 cooled 6 melts of about 100 atoms (starting temperature 4300 to 4500 K) at 94 to 99 K/ps, with its pressure corrected to DFT's, to 45% of their starting temperature, and then to 300 K in a few ps. VASP, in r²SCAN+rVV10 without spin, then relaxed each glass's atoms and volume at 0 K. Springs kept the hot anions from pairing. So fast a quench leaves more disorder than a real glass has, and the composition may really crystallise or unmix.", "cell": "Number 3 of 6. One cell's values scatter about the glass's.", "atoms_in_the_cell": {"Hf": 14, "La": 17, "N": 3, "O": 61, "Si": 6}, "structure": {"method": "A learned potential's quench, last relaxed in r²SCAN+rVV10 by our DFT code.", "cubic_cell_side_angstrom": 11.335, "positions_angstrom": {"Hf": [[8.06, 2.78, 0.81], [2.88, 10.91, 6.36], [7.38, 2.98, 5.94], [11.0, 1.28, 0.42], [2.35, 2.99, 1.47], [4.34, 6.98, 9.46], [11.19, 6.24, 4.04], [2.95, 11.08, 1.95], [1.21, 1.51, 8.01], [5.81, 5.87, 6.35], [2.01, 4.41, 9.19], [9.65, 1.98, 8.82], [7.45, 4.87, 8.96], [8.06, 4.88, 3.28]], "La": [[7.87, 10.71, 1.45], [10.54, 2.03, 3.82], [10.7, 5.1, 0.21], [1.52, 10.24, 10.31], [7.94, 7.95, 9.86], [3.81, 2.95, 6.32], [5.49, 1.75, 2.86], [10.34, 10.32, 7.4], [5.09, 9.01, 4.05], [4.95, 2.36, 9.99], [6.48, 10.79, 7.76], [2.34, 7.28, 1.55], [10.79, 8.91, 1.8], [8.37, 7.96, 5.64], [2.15, 7.41, 6.57], [5.38, 5.25, 0.86], [10.76, 4.85, 7.07]], "N": [[6.95, 6.25, 2.15], [9.23, 6.81, 3.45], [1.95, 10.96, 8.15]], "O": [[6.77, 3.62, 2.19], [4.02, 7.04, 0.12], [0.38, 5.88, 9.27], [5.38, 0.14, 9.73], [4.22, 2.9, 0.67], [3.67, 9.08, 6.04], [2.31, 7.63, 9.17], [1.97, 1.52, 6.11], [8.31, 9.12, 7.87], [5.69, 2.54, 5.05], [4.85, 10.8, 2.44], [9.27, 4.18, 1.79], [8.65, 3.49, 7.78], [1.57, 4.15, 11.23], [0.33, 6.19, 2.05], [1.97, 6.05, 4.5], [0.5, 7.71, 11.15], [0.22, 3.29, 8.7], [4.33, 6.65, 7.45], [0.9, 9.93, 5.84], [3.15, 4.6, 2.59], [7.51, 8.87, 3.05], [6.94, 3.64, 10.56], [6.24, 6.29, 9.97], [11.25, 8.57, 8.77], [0.73, 8.36, 3.77], [7.43, 6.37, 7.56], [10.66, 1.35, 7.13], [10.88, 4.39, 4.7], [6.53, 9.61, 11.23], [6.75, 1.28, 0.79], [2.56, 10.39, 3.94], [4.52, 0.61, 6.79], [8.98, 5.74, 9.84], [0.37, 2.64, 1.89], [10.51, 10.67, 0.4], [4.34, 5.01, 5.05], [10.88, 6.91, 5.99], [11.31, 0.84, 9.69], [8.75, 8.04, 0.93], [2.87, 2.61, 8.66], [6.7, 10.03, 5.5], [9.35, 1.38, 1.68], [3.87, 4.95, 9.69], [3.06, 1.62, 2.82], [1.75, 9.52, 1.43], [1.88, 4.99, 7.25], [9.24, 10.28, 5.23], [6.0, 3.92, 7.48], [7.49, 0.36, 3.57], [4.04, 6.95, 3.2], [1.8, 0.94, 0.52], [8.44, 0.5, 8.87], [9.72, 2.7, 10.79], [6.2, 7.39, 5.25], [5.1, 8.93, 9.29], [0.03, 10.91, 3.37], [8.54, 2.93, 4.32], [7.38, 4.95, 5.25], [3.77, 10.26, 11.33], [7.78, 0.95, 6.18]], "Si": [[3.4, 5.61, 3.87], [5.15, 10.06, 10.51], [0.99, 9.92, 4.22], [0.71, 7.43, 9.57], [8.04, 7.49, 2.35], [7.84, 11.1, 5.02]]}}, "density": {"method": "The volume that VASP's r²SCAN+rVV10 gave after the learned potential's quench.", "known_error": "It was 4% from the measured density (root mean square) in 45 oxide glasses and dense films.", "g_per_cm3": 6.89}, "thermal_conductivity": {"method": "Calculated by the harmonic theory of Allen and Feldman, in r²SCAN+rVV10 without spin, by our plane-wave PAW DFT code. That relaxed the cell's atoms again at its volume, to 0.003 eV/Å, and found its force constants by perturbation theory, at 500 eV and Γ. They were interpolated to 4×4×4 wavevectors, with the long-ranged forces of the Born charges. A mode's diffusivity sums its couplings to the others by the heat flux, and we gave that sum's delta function a Gaussian's standard deviation of 0.99 meV, which is four spacings of the lower half of the modes. The modes have Bose–Einstein statistics, and the structure is frozen at every temperature. Anharmonicity, the long free paths of sound waves, any electrons' heat and a film's interfaces are left out.", "known_error": "It usually reads low, and it failed its check on films. For about 55 bulk oxide glasses at room temperature, it gave a median 0.8 of the measured value, and 0.65 to 1.1 for eight in ten. About a quarter of those were measured as diffusivities, which we multiplied by our own heat capacities. For 19 oxide and nitride films the median was 0.8 too, but that range was 0.5 to 1.6, and it predicted the changes between one laboratory's films no better than assuming none. In–Zn and In–Ga–Zn oxides read 0.45 to 0.75, and no oxide of Hf or Zr could be checked. Other temperatures are nearly unchecked, and the cold values can be much lower still, as Si₃N₄'s was at 100 K.", "at_300_k_w_per_m_k": 0.704, "along_x_y_and_z_at_300_k_w_per_m_k": [0.71, 0.722, 0.68], "by_temperature_w_per_m_k": {"100 K": 0.401, "150 K": 0.522, "200 K": 0.607, "250 K": 0.664, "300 K": 0.704, "400 K": 0.753, "500 K": 0.78, "600 K": 0.796}}, "dielectric_response": {"method": "Perturbation theory in r²SCAN+rVV10 by our DFT code, on a shifted 2×2×2 mesh, with the ions' part from the harmonic modes at Γ. One soft mode can dominate that part in a cell.", "known_error": "These weren't themselves checked against measurements. In 356 oxide cells both constants were a median 2% above those of a method in VASP, whose static constant erred by about 25% against measured oxides. That one was 1.6 to 1.8 times too high for five of nine films with much La or Zr, and only 0.4 to 0.6 of the four highest measured constants, those of Nb₂O₅, SrTa₂O₆, LaLuO₃ and a bismuth borate.", "electronic_dielectric_constant": 4.04, "static_dielectric_constant": 19.9, "mean_born_charges_e": {"Hf": 4.74, "La": 4.2, "N": -2.89, "O": -2.44, "Si": 3.28}}, "run_times": ["r²SCAN+rVV10 relaxation, perturbation theory with a field and Allen–Feldman sums in our DFT code (101 atoms): 762 s on 16 vCPUs (AMD EPYC)."]}